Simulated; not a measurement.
{"formula": "Ti2Fe3", "space_group": "I4/mmm", "property": "magnetocrystalline anisotropy and orbital moments", "method": {"name": "r²SCAN with spin–orbit coupling, in the projected form, by second variation, summed by tetrahedra", "program": "dft", "known_error": "On 20 ferromagnetic metals in our tests, given their measured structures and orders, it had the measured easy direction for 16 and the anisotropy constant within a factor of two for 10, but another order can reverse its sign. r²SCAN has no unique form for spins that can tilt. On 60 random magnets with small cells, in the DFT code but with smearing, older PAW data and coarser k-meshes, the spin–orbit part in its multicollinear form, which we trust less, differed from the projected form's by a median of 21%, and had the other sign for 6. In the projected form, second variation came within 10% of self-consistent runs for 56 of the 58 of those that had both."}, "notes": ["The anisotropy field is 2K/M, the magnetic hardness is √(K/μ₀M²), and the bound on the energy product is for a coercivity as large as that field.", "The anisotropy is for 0 K, and includes the dipolar energy. We haven't tested the orbital moments against measurements.", "An element's sites are numbered as they come in the structure.", "The remaining notes are on the crystal's structure and ground state.", "r²SCAN puts the magnetic metals Cr, Fe and Co too low in energy beside many of their compounds, so one that has been made can seem unstable, most of all where that element is among its competing phases.", "r²SCAN can give a metal moments that are too large, or that the real one lacks, and can choose the wrong order."], "structure": {"cell": {"a": 2.97, "c": 14.795}, "sites": [["Ti", "4e", 0, 0, 0.4004], ["Fe", "2a", 0, 0, 0], ["Fe", "4e", 0, 0, 0.2054]], "relaxed_in": "r²SCAN", "starting_structure": "a calculated one from the Open Quantum Materials Database"}, "values": {"anisotropy_constant_MJ_per_m3": 0.27, "anisotropy_energy_meV_per_magnetic_atom": 0.036, "easy_axis": "c", "direction_is_clear_of_the_k_point_error": true, "anisotropy_field_T": 1.0, "magnetic_hardness_parameter": 0.86, "bound_on_the_energy_product_kJ_per_m3": 90, "spin_magnetisation_T": 0.67, "orbital_moments_μB": {"spins along c": {"Ti": -0.015, "Fe1": 0.026, "Fe2": 0.05}, "spins along a": {"Ti": -0.017, "Fe1": 0.026, "Fe2": 0.049}}}, "ground_state": {"method": "r²SCAN", "program": "dft", "energy_above_hull_meV_per_atom": 60, "magnetic_order": "ferrimagnetic"}, "notes_on_the_results": {"notes": ["Spin–orbit coupling is added to the collinear state by second variation. In r²SCAN the spin moments within atomic spheres are Ti −0.75, Fe1 1.21, Fe2 2.54 μB. The magnetic atoms are taken to be those of Fe1 and Fe2.", "The easy axis is c. Spins at right angles to it, along a, cost 0.0365 meV per magnetic atom more, so K = 0.269 MJ/m³, to within about 0.017 from the k-points and how they are summed.", "In meV per magnetic atom, the energy along a less that along c is made of +0.078 from spin–orbit coupling in second variation with smearing, +0.003 from removing the smearing and −0.045 from the dipolar fields between the atoms (without a sample's shape). Half the change in each element's spin–orbit energy is Ti +0.006, Fe +0.069. That splits what two elements cause together equally between them, and would add up to the first part if second order were exact.", "Orbital moments are means over a site's atoms, projected on orthogonalised (Löwdin) atomic orbitals, in second variation, and positive where parallel to the atom's spin.", "The dipolar part is summed over the spin density of the run without spin–orbit coupling. It leaves out each atom's field on itself, taking an atom to be all the points that lie nearest to it. With touching spheres as the atoms, it would be −0.044 meV per magnetic atom, in place of −0.045.", "In its projected form, r²SCAN sees the spin density only along the direction that is being tested, so a tilt of the spins away from that direction has no exchange field.", "The finest k-mesh has 5,400 points. The directions' energies are summed on it by tetrahedra, which have no smearing but converge more slowly with the k-mesh. The density, the spin and orbital moments and the elements' shares have a Gaussian smearing of 0.1 eV. The PAW data and the cutoff, of 561 eV, are the defaults of the DFT code."]}, "run_times": {"this_property": ["r²SCAN single point (5 atoms, 675 k-points, spin-polarised): 12 s on 4 vCPUs (Intel Xeon).", "NumPy and SciPy, dipolar sum over the spin density: 2 s on 4 vCPUs (Intel Xeon).", "r²SCAN single point with force-theorem magnetic anisotropy, continued from the converged state (5 atoms, 675 k-points, 5,400-point k-mesh for the non-self-consistent bands, spin-polarised): 76 s on 4 vCPUs (Intel Xeon).", "Together these used 6.0 vCPU-minutes."]}}